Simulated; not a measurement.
{"formula": "Na2MnHf2Te6", "space_group": "C2/m", "property": "magnetic ground state among collinear orders", "method": {"name": "r²SCAN+rVV10", "program": "dft", "known_error": "On insulators without a U in our tests, it told rightly whether a magnet has a net moment or is an antiferromagnet in 124 of 135, missed measured ordered moments by 0.4 μB on average, and gave an order to 9 of 22 that really have none. Its competing phases and elements may have used any of our builds. Put on one zero, their energies agreed within 0.13 meV per atom in nine of ten, but about one magnetic run in fifty ended in another state."}, "notes": ["The moments are spins alone, and a site's is that within a sphere whose radius is about 0.4 of its atom's shortest bond.", "The values with spin–orbit coupling rest on a further run, with no atom moved and the spins started along c. All the others leave it out.", "Without a U, the gap in r²SCAN+rVV10 of a compound with moments on an open d shell can be several times too narrow.", "With spin–orbit coupling a gap in r²SCAN+rVV10 is usually too narrow, so it needn't be nearer the real one than the gap without."], "caution": "Some of these results are doubtful; see the notes after them.", "structure": {"cell": {"a": 7.119, "b": 12.391, "c": 7.841, "beta": 107.79}, "sites": [["Na", "4g", 0, 0.1647, 0], ["Mn", "2c", 0, 0, 0.5], ["Hf", "4h", 0, 0.3316, 0.5], ["Te", "4i", 0.2649, 0, 0.2796], ["Te", "8j", 0.2442, 0.1669, 0.723]], "relaxed_in": "r²SCAN+rVV10", "starting_structure": "a calculated one from the Alexandria database"}, "values": {"magnetic_order": "antiferromagnetic", "kind_of_order_is_decided_in_this_method": true, "net_moment_μB_per_formula_unit": 0.0, "site_moments_μB": {"Mn": [4.45, -4.45]}, "with_spin_orbit": {"sizes_of_spin_moments_μB": {"Mn": 4.45}}, "without_it_on_the_same_k_points": {"sizes_of_spin_moments_μB": {"Mn": 4.45}}, "list_of_orders": [{"order": "the ground state's order (spins opposed in none of the Mn–Mn pairs at 7.12 Å, all at 7.15 Å and all at 7.84 Å)", "energy_meV_per_magnetic_atom": -4.8}, {"order": "spins opposed in all of the Mn–Mn pairs at 7.12 Å, half at 7.15 Å and all at 7.84 Å", "energy_meV_per_magnetic_atom": -4.6}, {"order": "spins opposed in all of the Mn–Mn pairs at 7.12 Å, half at 7.15 Å and none at 7.84 Å", "energy_meV_per_magnetic_atom": -4.6}, {"order": "spins opposed in none of the Mn–Mn pairs at 7.12 Å, all at 7.15 Å and none at 7.84 Å", "energy_meV_per_magnetic_atom": -4.5}, {"order": "parallel spins", "energy_meV_per_magnetic_atom": 0}]}, "ground_state": {"method": "r²SCAN+rVV10", "program": "dft", "energy_above_hull_meV_per_atom": 24}, "notes_on_the_results": {"notes": ["By their coarse meshes of k-points, the list's energies can be several meV off.", "Spins are parallel out to 7.12 Å, and opposed in all of the Mn–Mn pairs at 7.15 Å and in all at 7.84 Å. With its spins parallel, the net moment is 5.00 μB per formula unit, which counts the spin outside the spheres too.", "This is the lowest state found from six collinear starts. The list's distances and energies, per Mn, are from rougher runs with fewer k-points, on the structure relaxed from parallel spins. With the full k-points, and relaxed only where that promised a gain, this state lies 4.1 meV per Mn below parallel spins. Relaxing this order promised next to no gain, so its structure is the one to which the parallel start relaxed. The list leaves out further states, from −0.3 up.", "The ground state's band edges weren't searched for again with spin–orbit coupling, so its gap with that may be too wide."]}}